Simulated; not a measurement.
{"formula": "AgGaAl4", "space_group": "P2_1/m", "property": "plasma frequency and Fermi velocity", "method": {"name": "r²SCAN", "program": "The DFT code and BoltzTraP2 26.3.1", "known_error": "In our tests on 28 metals, its plasma frequencies missed the measured ones by 13% in the median and were mostly too high, most of all in the magnets Fe and FeSn, at 1.7 and 2.6 times the measured."}, "notes": ["The sums over the Fermi surface are at 300 K, without spin–orbit coupling. The plasma frequency is Drude's, unscreened. All electrons are taken to have one mean free path λ, which isn't calculated. Correlations that make electrons heavier are left out."], "caution": "Some of these results are doubtful; see the notes after them.", "structure": {"cell": {"a": 4.889, "b": 5.742, "c": 6.995, "beta": 91.13}, "sites": [["Ag", "2a", 0, 0, 0], ["Ga", "2e", 0.1733, 0.25, 0.6561], ["Al", "2e", 0.499, 0.25, -0.0001], ["Al", "2e", 0.8251, 0.25, 0.3361], ["Al", "4f", 0.3312, 0.5002, 0.3322]], "relaxed_in": "r²SCAN", "starting_structure": "a calculated one from the Alexandria database"}, "values": {"plasma_frequency_eV": 8.13, "rms_fermi_velocity_1e5_m_per_s": 10.8, "resistivity_times_mean_free_path_1e-16_ohm_m2": 8.7, "lowest_plasma_frequency_eV": 7.55, "highest_plasma_frequency_eV": 8.46, "resistivity_times_mean_free_path_along_best_axis_1e-16_ohm_m2": 8.07, "resistivity_times_mean_free_path_along_worst_axis_1e-16_ohm_m2": 9.87}, "ground_state": {"method": "r²SCAN", "program": "dft", "energy_above_hull_meV_per_atom": 64, "magnetic_order": "none"}, "notes_on_the_results": {"notes": ["The plasma frequency is 8.46 eV at 6° from the normal to the ab plane, 8.35 along b and 7.55 at 6° from a, with a root mean square of 8.13. On their own k-mesh, these sums have 0.35 states per eV and atom at the Fermi level.", "The resistivity times λ is 8.07 × 10⁻¹⁶ Ω m² at 6° from the normal to the ab plane, 8.35 along b and 9.87 at 6° from a, with a harmonic mean of 8.70.", "A check of the slopes at some points suggests that the interpolation makes the plasma frequency about 4% too low."]}, "run_times": {"this_property": ["r²SCAN single point with band energies, 25 runs (12 atoms, 240 k-points): from 11 s (bands at 314 k-points) to 47 s (bands at 1,523 k-points) on 16 vCPUs (AMD EPYC), summing to 10 min.", "BoltzTraP2, band interpolation and Boltzmann transport, 4 runs (12 atoms, 8 bands): from 12 s (109 irreducible k-points) to 29 s (2,108 irreducible k-points) on 4 vCPUs (Intel Xeon), summing to 75 s.", "BoltzTraP2, band interpolation and Boltzmann transport, 2 runs (12 atoms, 8 bands): 2.2 min (5,911 irreducible k-points) and 20 min (16,748 irreducible k-points) on 32 vCPUs (AMD EPYC).", "Together these used 15 vCPU-hours."]}}